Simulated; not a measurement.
{"formula": "SrNiPdGa2", "space_group": "I-4m2", "property": "optical response and colour of a metal", "method": {"name": "r²SCAN", "program": "dft", "known_error": "In our tests on 21 metals, its reflectance near 633 nm missed the measured one by 4 percentage points in the median, but by 19 to 28 in copper, TiN and AuAl₂, and in an earlier test by 38 in VN."}, "notes": ["The spectrum is that of independent particles, without local fields or spin–orbit coupling. The free electrons' damping isn't calculated, but taken as 0.1 eV. The transitions between bands are smeared by 0.1 eV, and their lifetimes, which would smooth peaks and dips, are left out.", "A reflectance is a flat surface's at normal incidence, and the colour is that of its mirror reflection in daylight. They and ε are means over polarisations. The film is free-standing and has that mean ε, and the sunlight is AM1.5G. The sphere is far smaller than the wavelength, and a value for a range is a mean over photon energy.", "The lowest plasmon is taken as the first energy at which ε₁ rises through zero with an ε₂ under 2, or under 5 if that zero is sharp. The strongest peak of energy loss can lie far higher. Over 8 eV ε₁ often grazes zero, so the plasmon can be many eV wide, and another zero could have counted. Its energy hasn't been tested against measurement."], "values": {"unscreened_plasma_energy_of_free_electrons_eV": 5.38, "least_unscreened_plasma_energy_over_polarisations_eV": 5.07, "polarisation_of_plasmon_and_onset": "none, as they are those of the mean ε", "lowest_plasmon_eV": 12.58, "interband_onset_eV": null, "reflectance_percent": {"450 nm": 50, "550 nm": 59, "633 nm": 62, "650 nm": 61}, "permittivity_at_633_nm": {"ε1": -7.8, "ε2": 13}, "interband_ε2": {"0.5 eV": 50, "0.75 eV": 25, "1 eV": 17, "1.25 eV": 17, "1.5 eV": 16, "2 eV": 12, "3 eV": 7.2, "5 eV": 5.1}, "plasmonic_quality_−ε1/ε2_at_633_nm": 0.59, "colour_CIELAB": {"L*": 81, "a*": 1, "b*": 8, "C*": 8}, "sunlight_absorbed_by_an_opaque_piece_percent": 35, "daylight_through_a_10_nm_film_percent": 37, "width_of_hyperbolic_range_eV": 0.0, "absorption_of_a_small_sphere_in_water_um2_per_um3": {"400 to 700 nm": 28, "700 to 1350 nm": 6.4}, "mean_interband_ε2_from_800_to_2500_nm": 22}, "structure": {"cell": {"a": 4.308, "c": 10.349}, "sites": [["Sr", "2a", 0, 0, 0], ["Ni", "2c", 0, 0.5, 0.25], ["Pd", "2d", 0, 0.5, 0.75], ["Ga", "4e", 0, 0, 0.3634]], "relaxed_in": "r²SCAN", "starting_structure": "a calculated one from the Alexandria database"}, "ground_state": {"method": "r²SCAN", "program": "dft", "energy_above_hull_meV_per_atom": 73, "magnetic_order": "none"}, "notes_on_the_results": {"notes": ["The free electrons' plasma energy is 5.38 eV (5.5 across c and 5.1 along c). The mean ε₁ first rises through zero at 3.79 eV, but with an ε₂ of 5.0 that is too damped to count as a plasmon. The lowest zero that is sharp, or has little loss, is the plasmon at 12.58 eV.", "Up to 8 eV, the mean ε₂ of the transitions between bands has a local peak of 5.7 at 4.0 eV. It is already over 1 at 0.3 eV, the lowest energy that is looked at, so no onset is given. A clear window, in which it stays under 1 just above the plasmon, is looked for only where the plasmon lies under 5 eV.", "Between 0.5 and 5 eV, a small sphere of it in water absorbs with its most prominent peak at 3.40 eV, where its cross-section for each volume is 70 μm² per μm³ and ε is −2.6 + 4.8i for the polarisation that absorbs most. The sphere's plasmon needs ε₁ near −3.5 and a small ε₂.", "From 5.03 eV to 6.55 eV, ε₁ is negative for one polarisation and positive for another, and that is the widest of several such stretches. But to count as hyperbolic it has to be larger in size than ε₂ in both, and no such range is 0.05 eV wide. Within that stretch it comes nearest at 5.28 eV, where ε is 0.65 + 4.3i across c and −1.2 + 5.9i along c."]}, "run_times": {"this_property": ["r²SCAN single point with independent-particle optics (5 atoms, 600 k-points, 82 bands, k·p interpolation between the k-points): 54 s on 4 vCPUs (AMD EPYC)."]}}